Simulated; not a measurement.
{"formula": "Cs3La2SmS6", "space_group": "C2/m", "property": "effective masses", "method": {"name": "r²SCAN+rVV10 without spin–orbit coupling or phonons, as the bare bands' conductivity masses, averaged over each edge's carriers at 300 K", "program": "Our DFT code and BoltzTraP2 26.3.1", "known_error": "We have no test with 4f electrons in the core, and in our tests against HSE06 with spin–orbit coupling, r²SCAN's mean masses were 8% off for the electrons of 12 semiconductors and 13% off for the holes of nine, which were mostly too light."}, "notes": ["A carrier's mass is the harmonic mean over directions.", "The distance to the next band is the least at one k-point, among the states within 0.1 eV of the edge.", "Real 4f levels, which are left out, can lie within the gap, and then take the place of a band edge.", "Coordinates of k are in the reciprocal axes of the conventional cell.", "The remaining notes are on the crystal's structure and ground state.", "Sm is calculated as trivalent, with its 4f electrons held in the core, so their moment and levels are left out. Its PAW file is pslibrary's, regenerated with an added f projector that was set by agreement with VASP.", "Sm's empty 4f level may really lie below the conduction band, and narrow the gap.", "The gap in r²SCAN+rVV10 is usually too narrow, unless a real 4f level lies inside it."], "values": {"electron_mass_mₑ": 0.56, "electron_masses_by_direction_mₑ": {"along b": 0.53, "at 4° from a": 0.54, "at 4° from the normal to the ab plane": 0.61}, "electron_density_of_states_mass_mₑ": 1.3, "effective_density_of_conduction_states_at_300_K_per_cm3": 3.6e+19, "conduction_bottom_at": "zone-boundary point k = (0, 1, 0)", "distance_to_the_next_conduction_band_eV": 0.43, "hole_mass_mₑ": 1.5, "hole_masses_by_direction_mₑ": {"along a": 1.2, "along b": 1.2, "normal to the ab plane": 3.0}, "hole_density_of_states_mass_mₑ": 3.1, "effective_density_of_valence_states_at_300_K_per_cm3": 1.4e+20, "valence_top_at": "Γ", "distance_to_the_next_valence_band_eV": 0.0}, "structure": {"cell": {"a": 7.37, "b": 12.765, "c": 8.403, "beta": 107}, "sites": [["Cs", "2a", 0, 0, 0], ["Cs", "4g", 0, 0.3325, 0], ["La", "4h", 0, 0.1666, 0.5], ["Sm", "2d", 0, 0.5, 0.5], ["S", "4i", 0.2371, 0, 0.6886], ["S", "8j", 0.2256, 0.3371, 0.6881]], "relaxed_in": "r²SCAN+rVV10", "starting_structure": "a calculated one from the Alexandria database"}, "ground_state": {"method": "r²SCAN+rVV10", "program": "our DFT code", "energy_above_hull_meV_per_atom": 4, "magnetic_order_without_4f_moments": "none"}, "notes_on_the_results": {"notes": ["Two bands meet at the valence top, to within 5 meV."]}, "run_times": {"this_property": ["Our DFT code, r²SCAN+rVV10 single point with band energies, 6 runs (12 atoms, 3×3×3 k-mesh): from 5 s (bands at 55 k-points) to 47 s (bands at 293 k-points) on 16 vCPUs, summing to 2.2 min.", "BoltzTraP2, band interpolation and Boltzmann transport (12 atoms, 9 bands, 664 irreducible k-points): 28 s on 4 vCPUs (Intel Xeon).", "Together these used 37 vCPU-minutes."]}}